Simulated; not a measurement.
{"material": "amorphous TiZnO₃ on 4H-SiC", "family": "amorphous insulators on GaN and silicon carbide", "design": {"channel": "4H-SiC", "host": "Ti", "guest": "Zn", "share": 0.5, "nitrogen": 0}, "what": "one periodic stack of amorphous TiZnO₃ and 4H-SiC(0001), with two interfaces", "formula": "Ti22Zn22C120H24O78Si120", "method": "Quenched from the melt with the learned potential PET-MAD, and partly relaxed in r²SCAN with the channel's inner planes held. The barriers use this stack's line-up, HSE06 edges for the channel, and dielectric-dependent PBE0 edges for the vibrating glass. The channel is two mirrored halves, whose backs are capped with hydrogen and face each other across a gap.", "check_against_measurements": {"summary": "Barriers for holes were compared with 18 photoemission values from three groups, mostly of simple oxides on GaN. A change of insulator within one group's values was 0.63 eV off, against 1.03 eV for predicting no change, but among the metal oxides alone it was hardly better than predicting no change. Barriers for electrons failed the same check (1.6 eV off, no better than no change), and oxynitrides, the interface's own dipole and the other properties are unchecked.", "properties": {"barrier for holes": {"bar": "missed, with an error in a change of 0.63 eV, where 0.5 was allowed and predicting no change gives 1.03", "least_change_taken_as_resolved": "0.65 eV"}}, "failed": {"barrier for electrons": "an error in a change of 1.63 eV, against a bar of 0.50 and 1.60 for predicting no change"}}, "known_limit": "Against 12 measured cases on GaN and SiC, ten of this method's conduction edges were within about 0.8 eV, as often high as low. MgO's was about 3 eV too low, and that of an oxide of Al and Ti 1.5 eV too high. So a change in the barrier for electrons between insulators was no better than predicting none.", "caveats": ["By our own rule, a cell is partly crystallised if its cations' strongest Bragg peak is over half a perfect crystal's. Glassy ones have 0.15 to 0.4 of it, and some lie between.", "The hybrid's gaps of these glasses can miss those of real films by about 2 eV either way. Silica's is 9.9 eV against a measured 8.9 (Afanas'ev and Stesmans, 2000), and MgO's barriers on GaN are 2.3 eV for holes and 0.1 for electrons, against a measured 1.2 and 2.8 (Supardan and colleagues, 2019)."], "quench_ps": 14.4, "partly_crystallised": false, "strongest_bragg_peak_of_the_cations": 0.245, "barriers_ev": {"electrons": 0.02, "holes": 1.722}, "r2scan_gap_at_one_k_point_ev": 1.732, "largest_force_left_ev_angstrom": 0.038, "structure_from_learned_potential": {"lattice_angstrom": [[9.228, 5.328, 0.0], [-9.228, 5.328, 0.0], [0.0, 0.0, 45.208]], "sites_fractional": [["Si", 0.9999, 0.5053, 0.6058], ["Si", 0.1626, 0.8348, 0.6062], ["Si", 0.9951, 0.0024, 0.6061], ["Si", 0.1667, 0.3398, 0.6059], ["Si", 0.3292, 0.6685, 0.6066], ["Si", 0.3309, 0.1739, 0.6074], ["Si", 0.5001, 0.5032, 0.6066], ["Si", 0.6666, 0.8371, 0.6059], ["Si", 0.4974, 0.0043, 0.6081], ["Si", 0.6653, 0.3398, 0.6074], ["Si", 0.8317, 0.6705, 0.6055], ["Si", 0.834, 0.1708, 0.6065], ["C", 0.1657, 0.6704, 0.5916], ["C", 0.3308, 0.0047, 0.5939], ["C", 0.1635, 0.1701, 0.5929], ["C", 0.3342, 0.5038, 0.5925], ["C", 0.4977, 0.8366, 0.5937], ["C", 0.4989, 0.3362, 0.5925], ["C", 0.665, 0.6688, 0.5921], ["C", 0.8312, 0.004, 0.5916], ["C", 0.6656, 0.1712, 0.5938], ["C", 0.8323, 0.5037, 0.5924], ["C", 0.9975, 0.8369, 0.592], ["C", 0.0002, 0.3381, 0.5922], ["Si", 0.1665, 0.6672, 0.5504], ["Si", 0.333, 0.0011, 0.5513], ["Si", 0.1661, 0.1672, 0.5508], ["Si", 0.3336, 0.5006, 0.5507], ["Si", 0.4995, 0.8341, 0.5512], ["Si", 0.4999, 0.3336, 0.5508], ["Si", 0.6662, 0.6667, 0.5505], ["Si", 0.833, 0.0008, 0.5504], ["Si", 0.6663, 0.1674, 0.5513], ["Si", 0.833, 0.5005, 0.5506], ["Si", 0.9994, 0.8338, 0.5504], ["Si", 0.0001, 0.3341, 0.5505], ["C", 0.1667, 0.5, 0.5367], ["C", 0.3333, 0.8333, 0.5367], ["C", 0.1667, 1.0, 0.5367], ["C", 0.3333, 0.3333, 0.5367], ["C", 0.5, 0.6667, 0.5367], ["C", 0.5, 0.1667, 0.5367], ["C", 0.6667, 0.5, 0.5367], ["C", 0.8333, 0.8333, 0.5367], ["C", 0.6667, 1.0, 0.5367], ["C", 0.8333, 0.3333, 0.5367], ["C", 0.0, 0.6667, 0.5367], ["C", 0.0, 0.1667, 0.5367], ["Si", 0.1667, 0.5, 0.4948], ["Si", 0.3333, 0.8333, 0.4948], ["Si", 0.1667, 1.0, 0.4948], ["Si", 0.3333, 0.3333, 0.4948], ["Si", 0.5, 0.6667, 0.4948], ["Si", 0.5, 0.1667, 0.4948], ["Si", 0.6667, 0.5, 0.4948], ["Si", 0.8333, 0.8333, 0.4948], ["Si", 0.6667, 1.0, 0.4948], ["Si", 0.8333, 0.3333, 0.4948], ["Si", 0.0, 0.6667, 0.4948], ["Si", 0.0, 0.1667, 0.4948], ["C", 0.1667, 0.6667, 0.4808], ["C", 0.3333, 0.0, 0.4808], ["C", 0.1667, 0.1667, 0.4808], ["C", 0.3333, 0.5, 0.4808], ["C", 0.5, 0.8333, 0.4808], ["C", 0.5, 0.3333, 0.4808], ["C", 0.6667, 0.6667, 0.4808], ["C", 0.8333, 0.0, 0.4808], ["C", 0.6667, 0.1667, 0.4808], ["C", 0.8333, 0.5, 0.4808], ["C", 0.0, 0.8333, 0.4808], ["C", 0.0, 0.3333, 0.4808], ["Si", 0.1667, 0.6667, 0.4391], ["Si", 0.3333, 0.0, 0.4391], ["Si", 0.1667, 0.1667, 0.4391], ["Si", 0.3333, 0.5, 0.4391], ["Si", 0.5, 0.8333, 0.4391], ["Si", 0.5, 0.3333, 0.4391], ["Si", 0.6667, 0.6667, 0.4391], ["Si", 0.8333, 0.0, 0.4391], ["Si", 0.6667, 0.1667, 0.4391], ["Si", 0.8333, 0.5, 0.4391], ["Si", 0.0, 0.8333, 0.4391], ["Si", 0.0, 0.3333, 0.4391], ["C", 1.0, 0.5, 0.4253], ["C", 0.1667, 0.8333, 0.4253], ["C", 0.0, 0.0, 0.4253], ["C", 0.1667, 0.3333, 0.4253], ["C", 0.3333, 0.6667, 0.4253], ["C", 0.3333, 0.1667, 0.4253], ["C", 0.5, 0.5, 0.4253], ["C", 0.6667, 0.8333, 0.4253], ["C", 0.5, 1.0, 0.4253], ["C", 0.6667, 0.3333, 0.4253], ["C", 0.8333, 0.6667, 0.4253], ["C", 0.8333, 0.1667, 0.4253], ["Si", 1.0, 0.5, 0.3834], ["Si", 0.1667, 0.8333, 0.3834], ["Si", 0.0, 0.0, 0.3834], ["Si", 0.1667, 0.3333, 0.3834], ["Si", 0.3333, 0.6667, 0.3834], ["Si", 0.3333, 0.1667, 0.3834], ["Si", 0.5, 0.5, 0.3834], ["Si", 0.6667, 0.8333, 0.3834], ["Si", 0.5, 1.0, 0.3834], ["Si", 0.6667, 0.3333, 0.3834], ["Si", 0.8333, 0.6667, 0.3834], ["Si", 0.8333, 0.1667, 0.3834], ["C", 0.1667, 0.6667, 0.3694], ["C", 0.3333, 0.0, 0.3694], ["C", 0.1667, 0.1667, 0.3694], ["C", 0.3333, 0.5, 0.3694], ["C", 0.5, 0.8333, 0.3694], ["C", 0.5, 0.3333, 0.3694], ["C", 0.6667, 0.6667, 0.3694], ["C", 0.8333, 0.0, 0.3694], ["C", 0.6667, 0.1667, 0.3694], ["C", 0.8333, 0.5, 0.3694], ["C", 0.0, 0.8333, 0.3694], ["C", 0.0, 0.3333, 0.3694], ["H", 0.1667, 0.6667, 0.3458], ["H", 0.3333, 0.0, 0.3458], ["H", 0.1667, 0.1667, 0.3458], ["H", 0.3333, 0.5, 0.3458], ["H", 0.5, 0.8333, 0.3458], ["H", 0.5, 0.3333, 0.3458], ["H", 0.6667, 0.6667, 0.3458], ["H", 0.8333, 0.0, 0.3458], ["H", 0.6667, 0.1667, 0.3458], ["H", 0.8333, 0.5, 0.3458], ["H", 0.0, 0.8333, 0.3458], ["H", 0.0, 0.3333, 0.3458], ["Si", 0.004, 0.5064, 0.9988], ["Si", 0.1681, 0.8357, 0.9985], ["Si", 0.9993, 0.0065, 0.9988], ["Si", 0.1718, 0.3382, 0.9985], ["Si", 0.3342, 0.6702, 0.0], ["Si", 0.3361, 0.1715, 0.9986], ["Si", 0.5052, 0.5084, 0.9995], ["Si", 0.6692, 0.8389, 0.0004], ["Si", 0.5017, 0.0072, 0.9993], ["Si", 0.6691, 0.3381, 0.9979], ["Si", 0.8351, 0.6725, 0.0001], ["Si", 0.8319, 0.1684, 0.9989], ["C", 0.1693, 0.6705, 0.0145], ["C", 0.334, 0.0041, 0.0134], ["C", 0.1686, 0.1706, 0.0133], ["C", 0.3356, 0.5041, 0.0138], ["C", 0.501, 0.838, 0.0135], ["C", 0.502, 0.3387, 0.0132], ["C", 0.6692, 0.6723, 0.0148], ["C", 0.8341, 0.0041, 0.0144], ["C", 0.6684, 0.1715, 0.0138], ["C", 0.8356, 0.5046, 0.0131], ["C", 0.002, 0.8394, 0.0132], ["C", 0.0021, 0.3361, 0.0124], ["Si", 0.1667, 0.6669, 0.0555], ["Si", 0.3333, 0.0006, 0.055], ["Si", 0.1671, 0.1672, 0.055], ["Si", 0.3336, 0.5003, 0.0553], ["Si", 0.5, 0.8343, 0.0553], ["Si", 0.5004, 0.3341, 0.0549], ["Si", 0.667, 0.6674, 0.0558], ["Si", 0.8335, 0.0007, 0.0555], ["Si", 0.6669, 0.1675, 0.0551], ["Si", 0.8339, 0.5005, 0.0549], ["Si", 0.0006, 0.8347, 0.0549], ["Si", 0.0004, 0.3341, 0.0547], ["C", 0.1667, 0.5, 0.0695], ["C", 0.3333, 0.8333, 0.0695], ["C", 0.1667, 1.0, 0.0695], ["C", 0.3333, 0.3333, 0.0695], ["C", 0.5, 0.6667, 0.0695], ["C", 0.5, 0.1667, 0.0695], ["C", 0.6667, 0.5, 0.0695], ["C", 0.8333, 0.8333, 0.0695], ["C", 0.6667, 1.0, 0.0695], ["C", 0.8333, 0.3333, 0.0695], ["C", 0.0, 0.6667, 0.0695], ["C", 0.0, 0.1667, 0.0695], ["Si", 0.1667, 0.5, 0.1114], ["Si", 0.3333, 0.8333, 0.1114], ["Si", 0.1667, 1.0, 0.1114], ["Si", 0.3333, 0.3333, 0.1114], ["Si", 0.5, 0.6667, 0.1114], ["Si", 0.5, 0.1667, 0.1114], ["Si", 0.6667, 0.5, 0.1114], ["Si", 0.8333, 0.8333, 0.1114], ["Si", 0.6667, 1.0, 0.1114], ["Si", 0.8333, 0.3333, 0.1114], ["Si", 0.0, 0.6667, 0.1114], ["Si", 0.0, 0.1667, 0.1114], ["C", 0.1667, 0.6667, 0.1253], ["C", 0.3333, 0.0, 0.1253], ["C", 0.1667, 0.1667, 0.1253], ["C", 0.3333, 0.5, 0.1253], ["C", 0.5, 0.8333, 0.1253], ["C", 0.5, 0.3333, 0.1253], ["C", 0.6667, 0.6667, 0.1253], ["C", 0.8333, 0.0, 0.1253], ["C", 0.6667, 0.1667, 0.1253], ["C", 0.8333, 0.5, 0.1253], ["C", 0.0, 0.8333, 0.1253], ["C", 0.0, 0.3333, 0.1253], ["Si", 0.1667, 0.6667, 0.1671], ["Si", 0.3333, 0.0, 0.1671], ["Si", 0.1667, 0.1667, 0.1671], ["Si", 0.3333, 0.5, 0.1671], ["Si", 0.5, 0.8333, 0.1671], ["Si", 0.5, 0.3333, 0.1671], ["Si", 0.6667, 0.6667, 0.1671], ["Si", 0.8333, 0.0, 0.1671], ["Si", 0.6667, 0.1667, 0.1671], ["Si", 0.8333, 0.5, 0.1671], ["Si", 0.0, 0.8333, 0.1671], ["Si", 0.0, 0.3333, 0.1671], ["C", 1.0, 0.5, 0.1809], ["C", 0.1667, 0.8333, 0.1809], ["C", 0.0, 0.0, 0.1809], ["C", 0.1667, 0.3333, 0.1809], ["C", 0.3333, 0.6667, 0.1809], ["C", 0.3333, 0.1667, 0.1809], ["C", 0.5, 0.5, 0.1809], ["C", 0.6667, 0.8333, 0.1809], ["C", 0.5, 1.0, 0.1809], ["C", 0.6667, 0.3333, 0.1809], ["C", 0.8333, 0.6667, 0.1809], ["C", 0.8333, 0.1667, 0.1809], ["Si", 1.0, 0.5, 0.2228], ["Si", 0.1667, 0.8333, 0.2228], ["Si", 0.0, 0.0, 0.2228], ["Si", 0.1667, 0.3333, 0.2228], ["Si", 0.3333, 0.6667, 0.2228], ["Si", 0.3333, 0.1667, 0.2228], ["Si", 0.5, 0.5, 0.2228], ["Si", 0.6667, 0.8333, 0.2228], ["Si", 0.5, 1.0, 0.2228], ["Si", 0.6667, 0.3333, 0.2228], ["Si", 0.8333, 0.6667, 0.2228], ["Si", 0.8333, 0.1667, 0.2228], ["C", 0.1667, 0.6667, 0.2367], ["C", 0.3333, 0.0, 0.2367], ["C", 0.1667, 0.1667, 0.2367], ["C", 0.3333, 0.5, 0.2367], ["C", 0.5, 0.8333, 0.2367], ["C", 0.5, 0.3333, 0.2367], ["C", 0.6667, 0.6667, 0.2367], ["C", 0.8333, 0.0, 0.2367], ["C", 0.6667, 0.1667, 0.2367], ["C", 0.8333, 0.5, 0.2367], ["C", 0.0, 0.8333, 0.2367], ["C", 0.0, 0.3333, 0.2367], ["H", 0.1667, 0.6667, 0.2604], ["H", 0.3333, 0.0, 0.2604], ["H", 0.1667, 0.1667, 0.2604], ["H", 0.3333, 0.5, 0.2604], ["H", 0.5, 0.8333, 0.2604], ["H", 0.5, 0.3333, 0.2604], ["H", 0.6667, 0.6667, 0.2604], ["H", 0.8333, 0.0, 0.2604], ["H", 0.6667, 0.1667, 0.2604], ["H", 0.8333, 0.5, 0.2604], ["H", 0.0, 0.8333, 0.2604], ["H", 0.0, 0.3333, 0.2604], ["O", 0.2757, 0.4877, 0.6949], ["Zn", 0.3435, 0.5142, 0.9405], ["Ti", 0.5356, 0.8805, 0.8816], ["Ti", 0.5763, 0.5216, 0.8201], ["O", 0.9934, 0.0254, 0.9631], ["O", 0.3257, 0.2009, 0.6433], ["O", 0.9423, 0.8659, 0.8587], ["O", 0.9938, 0.1904, 0.912], ["Zn", 0.7806, 0.1568, 0.7314], ["Ti", 0.3611, 0.6699, 0.8229], ["O", 0.9757, 0.8315, 0.6882], ["O", 0.982, 0.368, 0.6924], ["O", 0.1729, 0.0689, 0.9053], ["O", 0.7999, 0.0138, 0.8125], ["O", 0.6074, 0.4946, 0.8578], ["Zn", 0.0969, 0.6236, 0.9491], ["O", 0.1621, 0.8173, 0.9634], ["O", 0.8322, 0.5262, 0.6891], ["Zn", 0.7806, 0.8598, 0.8403], ["O", 0.9651, 0.1747, 0.7449], ["Ti", 0.6923, 0.6915, 0.9398], ["O", 0.8456, 0.8651, 0.918], ["Ti", 0.84, 0.697, 0.7676], ["O", 0.1433, 0.5648, 0.9103], ["O", 0.503, 0.0128, 0.9634], ["O", 0.8457, 0.1798, 0.6424], ["Zn", 0.9636, 0.9977, 0.7258], ["O", 0.4793, 0.837, 0.699], ["O", 0.6502, 0.5589, 0.911], ["O", 0.0023, 0.5101, 0.6421], ["O", 0.3933, 0.5094, 0.8194], ["O", 0.8034, 0.827, 0.7501], ["O", 0.09, 0.3761, 0.8483], ["Zn", 0.6723, 0.8625, 0.7837], ["O", 0.4955, 0.6564, 0.7386], ["Zn", 0.8011, 0.3099, 0.6668], ["O", 0.9691, 0.6518, 0.7454], ["Zn", 0.1769, 0.0159, 0.7876], ["Ti", 0.8216, 0.8468, 0.6678], ["O", 0.3763, 0.8595, 0.9062], ["Ti", 0.0048, 0.8877, 0.8976], ["O", 0.7293, 0.7006, 0.8046], ["Zn", 0.5069, 0.4795, 0.737], ["O", 0.3051, 0.6503, 0.6424], ["O", 0.2268, 0.9173, 0.8628], ["O", 0.3236, 0.309, 0.7426], ["Ti", 0.3189, 0.327, 0.6703], ["O", 0.9784, 0.9974, 0.6422], ["Ti", 0.7215, 0.3575, 0.78], ["O", 0.6762, 0.6832, 0.69], ["O", 0.8274, 0.1576, 0.9632], ["O", 0.3314, 0.6691, 0.9636], ["Ti", 0.3214, 0.1053, 0.8781], ["O", 0.5839, 0.3773, 0.8031], ["O", 0.6715, 0.8428, 0.964], ["Ti", 0.1994, 0.7314, 0.8882], ["Ti", 0.5201, 0.5776, 0.8875], ["Ti", 0.8477, 0.0529, 0.9325], ["O", 0.8961, 0.4739, 0.7973], ["Ti", 0.0072, 0.7048, 0.67], ["O", 0.5674, 0.0107, 0.8554], ["Zn", 0.649, 0.3427, 0.8719], ["O", 0.4908, 0.0086, 0.644], ["O", 0.3379, 0.1737, 0.9625], ["O", 0.4959, 0.3897, 0.6935], ["O", 0.6831, 0.8373, 0.6415], ["O", 0.1595, 0.2024, 0.6914], ["Ti", 0.495, 0.0136, 0.6848], ["Ti", 0.3107, 0.1284, 0.7357], ["Ti", 0.6563, 0.5123, 0.6723], ["O", 0.0505, 0.7972, 0.7935], ["O", 0.6621, 0.1712, 0.7888], ["Zn", 0.0592, 0.8038, 0.8366], ["O", 0.036, 0.6228, 0.8551], ["Zn", 0.1706, 0.169, 0.9418], ["O", 0.5028, 0.4966, 0.643], ["O", 0.6676, 0.3362, 0.9628], ["O", 0.1135, 0.5167, 0.7442], ["Zn", 0.118, 0.378, 0.8933], ["O", 0.2887, 0.7962, 0.7562], ["O", 0.8149, 0.9684, 0.6963], ["O", 0.1415, 0.8195, 0.6418], ["O", 0.5908, 0.7482, 0.8593], ["O", 0.5176, 0.5375, 0.9637], ["O", 0.1803, 0.6075, 0.8062], ["Zn", 0.9922, 0.1692, 0.6664], ["O", 0.1725, 0.352, 0.643], ["Zn", 0.9617, 0.1255, 0.786], ["O", 0.6733, 0.1492, 0.6948], ["Zn", 0.4777, 0.9749, 0.7734], ["O", 0.1287, 0.1493, 0.8037], ["Ti", 0.6213, 0.8188, 0.719], ["O", 0.7972, 0.3272, 0.8498], ["O", 0.484, 0.8213, 0.8002], ["Zn", 0.4865, 0.8485, 0.9424], ["Zn", 0.5129, 0.1851, 0.941], ["O", 0.6823, 0.9948, 0.9093], ["O", 0.3335, 0.4446, 0.898], ["O", 0.6711, 0.3598, 0.6437], ["O", 0.6397, 0.9576, 0.7475], ["Ti", 0.1661, 0.5256, 0.669], ["Ti", 0.9821, 0.4606, 0.8356], ["O", 0.6906, 0.5247, 0.7563], ["Zn", 0.3146, 0.6699, 0.7256], ["O", 0.8198, 0.6749, 0.9643], ["Ti", 0.1215, 0.6718, 0.7723], ["O", 0.0483, 0.7527, 0.9067], ["O", 0.128, 0.6525, 0.6922], ["O", 0.7985, 0.3483, 0.7412], ["O", 0.1899, 0.345, 0.9624], ["O", 0.8297, 0.6746, 0.6426], ["O", 0.3788, 0.0649, 0.7041], ["O", 0.3236, 0.2253, 0.8523], ["O", 0.5022, 0.2051, 0.8977], ["O", 0.3318, 0.7143, 0.8598], ["Ti", 0.9531, 0.4887, 0.7205], ["O", 0.1246, 0.0045, 0.7434], ["Zn", 0.1547, 0.3312, 0.7284], ["Zn", 0.2159, 0.3009, 0.8324], ["Zn", 0.712, 0.1321, 0.8286], ["O", 0.3771, 0.0868, 0.7692], ["O", 0.5295, 0.7084, 0.9161]]}, "structure_after_r2scan": {"lattice_angstrom": [[9.228, 5.328, 0.0], [-9.228, 5.328, 0.0], [0.0, 0.0, 45.208]], "sites_fractional": [["Si", 0.9996, 0.5007, 0.6055], ["Si", 0.162, 0.8296, 0.6066], ["Si", 0.9955, 0.9984, 0.606], ["Si", 0.1662, 0.3349, 0.6054], ["Si", 0.3291, 0.6643, 0.6061], ["Si", 0.3308, 0.1693, 0.6072], ["Si", 0.4998, 0.4983, 0.6066], ["Si", 0.6668, 0.8327, 0.606], ["Si", 0.4974, 0.9994, 0.6076], ["Si", 0.6646, 0.3342, 0.6067], ["Si", 0.8317, 0.6655, 0.6052], ["Si", 0.8333, 0.1659, 0.606], ["C", 0.1655, 0.6668, 0.5916], ["C", 0.3303, 0.0002, 0.5941], ["C", 0.1634, 0.166, 0.5928], ["C", 0.3341, 0.4999, 0.5925], ["C", 0.4982, 0.8326, 0.5937], ["C", 0.4985, 0.3321, 0.5923], ["C", 0.665, 0.665, 0.5923], ["C", 0.8313, 0.9996, 0.5917], ["C", 0.665, 0.1666, 0.5935], ["C", 0.8321, 0.4995, 0.5923], ["C", 0.9978, 0.8331, 0.5924], ["C", 0.9996, 0.3339, 0.5921], ["Si", 0.1665, 0.6667, 0.5503], ["Si", 0.3327, 0.0001, 0.5513], ["Si", 0.1659, 0.1664, 0.5507], ["Si", 0.3337, 0.5, 0.5506], ["Si", 0.4996, 0.8332, 0.5511], ["Si", 0.4997, 0.3329, 0.5507], ["Si", 0.6662, 0.666, 0.5505], ["Si", 0.833, 0.9999, 0.5504], ["Si", 0.6661, 0.1666, 0.5511], ["Si", 0.8331, 0.4998, 0.5505], ["Si", 0.9995, 0.8332, 0.5505], ["Si", 0.0001, 0.3335, 0.5504], ["C", 0.1667, 0.5, 0.5367], ["C", 0.3333, 0.8333, 0.5367], ["C", 0.1667, 1.0, 0.5367], ["C", 0.3333, 0.3333, 0.5367], ["C", 0.5, 0.6667, 0.5367], ["C", 0.5, 0.1667, 0.5367], ["C", 0.6667, 0.5, 0.5367], ["C", 0.8333, 0.8333, 0.5367], ["C", 0.6667, 1.0, 0.5367], ["C", 0.8333, 0.3333, 0.5367], ["C", 0.0, 0.6667, 0.5367], ["C", 0.0, 0.1667, 0.5367], ["Si", 0.1667, 0.5, 0.4948], ["Si", 0.3333, 0.8333, 0.4948], ["Si", 0.1667, 1.0, 0.4948], ["Si", 0.3333, 0.3333, 0.4948], ["Si", 0.5, 0.6667, 0.4948], ["Si", 0.5, 0.1667, 0.4948], ["Si", 0.6667, 0.5, 0.4948], ["Si", 0.8333, 0.8333, 0.4948], ["Si", 0.6667, 1.0, 0.4948], ["Si", 0.8333, 0.3333, 0.4948], ["Si", 0.0, 0.6667, 0.4948], ["Si", 0.0, 0.1667, 0.4948], ["C", 0.1667, 0.6667, 0.4808], ["C", 0.3333, 0.0, 0.4808], ["C", 0.1667, 0.1667, 0.4808], ["C", 0.3333, 0.5, 0.4808], ["C", 0.5, 0.8333, 0.4808], ["C", 0.5, 0.3333, 0.4808], ["C", 0.6667, 0.6667, 0.4808], ["C", 0.8333, 0.0, 0.4808], ["C", 0.6667, 0.1667, 0.4808], ["C", 0.8333, 0.5, 0.4808], ["C", 0.0, 0.8333, 0.4808], ["C", 0.0, 0.3333, 0.4808], ["Si", 0.1667, 0.6667, 0.4391], ["Si", 0.3333, 0.0, 0.4391], ["Si", 0.1667, 0.1667, 0.4391], ["Si", 0.3333, 0.5, 0.4391], ["Si", 0.5, 0.8333, 0.4391], ["Si", 0.5, 0.3333, 0.4391], ["Si", 0.6667, 0.6667, 0.4391], ["Si", 0.8333, 0.0, 0.4391], ["Si", 0.6667, 0.1667, 0.4391], ["Si", 0.8333, 0.5, 0.4391], ["Si", 0.0, 0.8333, 0.4391], ["Si", 0.0, 0.3333, 0.4391], ["C", 1.0, 0.5, 0.4253], ["C", 0.1667, 0.8333, 0.4253], ["C", 0.0, 0.0, 0.4253], ["C", 0.1667, 0.3333, 0.4253], ["C", 0.3333, 0.6667, 0.4253], ["C", 0.3333, 0.1667, 0.4253], ["C", 0.5, 0.5, 0.4253], ["C", 0.6667, 0.8333, 0.4253], ["C", 0.5, 1.0, 0.4253], ["C", 0.6667, 0.3333, 0.4253], ["C", 0.8333, 0.6667, 0.4253], ["C", 0.8333, 0.1667, 0.4253], ["Si", 1.0, 0.5, 0.3834], ["Si", 0.1667, 0.8333, 0.3834], ["Si", 0.0, 0.0, 0.3834], ["Si", 0.1667, 0.3333, 0.3834], ["Si", 0.3333, 0.6667, 0.3834], ["Si", 0.3333, 0.1667, 0.3834], ["Si", 0.5, 0.5, 0.3834], ["Si", 0.6667, 0.8333, 0.3834], ["Si", 0.5, 1.0, 0.3834], ["Si", 0.6667, 0.3333, 0.3834], ["Si", 0.8333, 0.6667, 0.3834], ["Si", 0.8333, 0.1667, 0.3834], ["C", 0.1667, 0.6667, 0.3694], ["C", 0.3333, 0.0, 0.3694], ["C", 0.1667, 0.1667, 0.3694], ["C", 0.3333, 0.5, 0.3694], ["C", 0.5, 0.8333, 0.3694], ["C", 0.5, 0.3333, 0.3694], ["C", 0.6667, 0.6667, 0.3694], ["C", 0.8333, 0.0, 0.3694], ["C", 0.6667, 0.1667, 0.3694], ["C", 0.8333, 0.5, 0.3694], ["C", 0.0, 0.8333, 0.3694], ["C", 0.0, 0.3333, 0.3694], ["H", 0.1667, 0.6667, 0.3458], ["H", 0.3333, 0.0, 0.3458], ["H", 0.1667, 0.1667, 0.3458], ["H", 0.3333, 0.5, 0.3458], ["H", 0.5, 0.8333, 0.3458], ["H", 0.5, 0.3333, 0.3458], ["H", 0.6667, 0.6667, 0.3458], ["H", 0.8333, 0.0, 0.3458], ["H", 0.6667, 0.1667, 0.3458], ["H", 0.8333, 0.5, 0.3458], ["H", 0.0, 0.8333, 0.3458], ["H", 0.0, 0.3333, 0.3458], ["Si", 0.0003, 0.499, 0.0073], ["Si", 0.165, 0.8331, 0.9992], ["Si", 0.9998, 0.0017, 0.9996], ["Si", 0.1743, 0.3342, 0.9979], ["Si", 0.3361, 0.6663, 0.9998], ["Si", 0.3355, 0.1669, 0.9984], ["Si", 0.5046, 0.5033, 0.9998], ["Si", 0.6701, 0.8334, 0.0005], ["Si", 0.4999, 0.0005, 0.9992], ["Si", 0.6664, 0.3306, 0.998], ["Si", 0.8347, 0.6688, 0.0011], ["Si", 0.8297, 0.1607, 0.9984], ["C", 0.1687, 0.6665, 0.014], ["C", 0.3333, 0.9995, 0.0133], ["C", 0.1687, 0.1672, 0.0131], ["C", 0.3353, 0.5006, 0.0135], ["C", 0.5012, 0.8335, 0.0133], ["C", 0.5017, 0.3343, 0.013], ["C", 0.6686, 0.6675, 0.015], ["C", 0.8341, 0.0, 0.0143], ["C", 0.6677, 0.166, 0.0134], ["C", 0.8333, 0.4993, 0.0137], ["C", 0.001, 0.8352, 0.0138], ["C", 0.0015, 0.3308, 0.0117], ["Si", 0.1675, 0.6672, 0.0563], ["Si", 0.3332, 0.0005, 0.055], ["Si", 0.1677, 0.1669, 0.055], ["Si", 0.334, 0.4997, 0.0553], ["Si", 0.5006, 0.8334, 0.0553], ["Si", 0.4998, 0.3329, 0.0549], ["Si", 0.6668, 0.6671, 0.056], ["Si", 0.8329, 0.9996, 0.0556], ["Si", 0.6662, 0.1659, 0.055], ["Si", 0.8323, 0.4995, 0.0562], ["Si", 0.0003, 0.8347, 0.0554], ["Si", 0.0001, 0.332, 0.0557], ["C", 0.1667, 0.5, 0.0695], ["C", 0.3333, 0.8333, 0.0695], ["C", 0.1667, 1.0, 0.0695], ["C", 0.3333, 0.3333, 0.0695], ["C", 0.5, 0.6667, 0.0695], ["C", 0.5, 0.1667, 0.0695], ["C", 0.6667, 0.5, 0.0695], ["C", 0.8333, 0.8333, 0.0695], ["C", 0.6667, 1.0, 0.0695], ["C", 0.8333, 0.3333, 0.0695], ["C", 0.0, 0.6667, 0.0695], ["C", 0.0, 0.1667, 0.0695], ["Si", 0.1667, 0.5, 0.1114], ["Si", 0.3333, 0.8333, 0.1114], ["Si", 0.1667, 1.0, 0.1114], ["Si", 0.3333, 0.3333, 0.1114], ["Si", 0.5, 0.6667, 0.1114], ["Si", 0.5, 0.1667, 0.1114], ["Si", 0.6667, 0.5, 0.1114], ["Si", 0.8333, 0.8333, 0.1114], ["Si", 0.6667, 1.0, 0.1114], ["Si", 0.8333, 0.3333, 0.1114], ["Si", 0.0, 0.6667, 0.1114], ["Si", 0.0, 0.1667, 0.1114], ["C", 0.1667, 0.6667, 0.1253], ["C", 0.3333, 0.0, 0.1253], ["C", 0.1667, 0.1667, 0.1253], ["C", 0.3333, 0.5, 0.1253], ["C", 0.5, 0.8333, 0.1253], ["C", 0.5, 0.3333, 0.1253], ["C", 0.6667, 0.6667, 0.1253], ["C", 0.8333, 0.0, 0.1253], ["C", 0.6667, 0.1667, 0.1253], ["C", 0.8333, 0.5, 0.1253], ["C", 0.0, 0.8333, 0.1253], ["C", 0.0, 0.3333, 0.1253], ["Si", 0.1667, 0.6667, 0.1671], ["Si", 0.3333, 0.0, 0.1671], ["Si", 0.1667, 0.1667, 0.1671], ["Si", 0.3333, 0.5, 0.1671], ["Si", 0.5, 0.8333, 0.1671], ["Si", 0.5, 0.3333, 0.1671], ["Si", 0.6667, 0.6667, 0.1671], ["Si", 0.8333, 0.0, 0.1671], ["Si", 0.6667, 0.1667, 0.1671], ["Si", 0.8333, 0.5, 0.1671], ["Si", 0.0, 0.8333, 0.1671], ["Si", 0.0, 0.3333, 0.1671], ["C", 1.0, 0.5, 0.1809], ["C", 0.1667, 0.8333, 0.1809], ["C", 0.0, 0.0, 0.1809], ["C", 0.1667, 0.3333, 0.1809], ["C", 0.3333, 0.6667, 0.1809], ["C", 0.3333, 0.1667, 0.1809], ["C", 0.5, 0.5, 0.1809], ["C", 0.6667, 0.8333, 0.1809], ["C", 0.5, 1.0, 0.1809], ["C", 0.6667, 0.3333, 0.1809], ["C", 0.8333, 0.6667, 0.1809], ["C", 0.8333, 0.1667, 0.1809], ["Si", 1.0, 0.5, 0.2228], ["Si", 0.1667, 0.8333, 0.2228], ["Si", 0.0, 0.0, 0.2228], ["Si", 0.1667, 0.3333, 0.2228], ["Si", 0.3333, 0.6667, 0.2228], ["Si", 0.3333, 0.1667, 0.2228], ["Si", 0.5, 0.5, 0.2228], ["Si", 0.6667, 0.8333, 0.2228], ["Si", 0.5, 1.0, 0.2228], ["Si", 0.6667, 0.3333, 0.2228], ["Si", 0.8333, 0.6667, 0.2228], ["Si", 0.8333, 0.1667, 0.2228], ["C", 0.1667, 0.6667, 0.2367], ["C", 0.3333, 0.0, 0.2367], ["C", 0.1667, 0.1667, 0.2367], ["C", 0.3333, 0.5, 0.2367], ["C", 0.5, 0.8333, 0.2367], ["C", 0.5, 0.3333, 0.2367], ["C", 0.6667, 0.6667, 0.2367], ["C", 0.8333, 0.0, 0.2367], ["C", 0.6667, 0.1667, 0.2367], ["C", 0.8333, 0.5, 0.2367], ["C", 0.0, 0.8333, 0.2367], ["C", 0.0, 0.3333, 0.2367], ["H", 0.1667, 0.6667, 0.2604], ["H", 0.3333, 0.0, 0.2604], ["H", 0.1667, 0.1667, 0.2604], ["H", 0.3333, 0.5, 0.2604], ["H", 0.5, 0.8333, 0.2604], ["H", 0.5, 0.3333, 0.2604], ["H", 0.6667, 0.6667, 0.2604], ["H", 0.8333, 0.0, 0.2604], ["H", 0.6667, 0.1667, 0.2604], ["H", 0.8333, 0.5, 0.2604], ["H", 0.0, 0.8333, 0.2604], ["H", 0.0, 0.3333, 0.2604], ["O", 0.2839, 0.4772, 0.6925], ["Zn", 0.3406, 0.5064, 0.9386], ["Ti", 0.5512, 0.836, 0.882], ["Ti", 0.5933, 0.4669, 0.8212], ["O", 0.995, 0.0125, 0.9636], ["O", 0.3254, 0.1923, 0.6432], ["O", 0.9534, 0.8213, 0.8609], ["O", 0.0084, 0.1629, 0.9129], ["Zn", 0.7874, 0.1139, 0.7296], ["Ti", 0.376, 0.619, 0.8209], ["O", 0.9748, 0.8111, 0.6893], ["O", 0.9806, 0.3407, 0.69], ["O", 0.1767, 0.0251, 0.9055], ["O", 0.8134, 0.9632, 0.812], ["O", 0.6149, 0.4427, 0.8595], ["Zn", 0.1705, 0.6793, 0.9411], ["O", 0.1518, 0.8128, 0.9641], ["O", 0.8282, 0.5009, 0.6889], ["Zn", 0.7933, 0.8093, 0.8394], ["O", 0.9679, 0.1274, 0.7452], ["Ti", 0.6912, 0.668, 0.9404], ["O", 0.8539, 0.8379, 0.9191], ["Ti", 0.845, 0.6487, 0.7702], ["O", 0.1768, 0.539, 0.9096], ["O", 0.4991, 0.0006, 0.9631], ["O", 0.8424, 0.1686, 0.642], ["Zn", 0.9651, 0.9423, 0.725], ["O", 0.4758, 0.805, 0.6973], ["O", 0.6634, 0.5334, 0.9127], ["O", 0.0029, 0.5037, 0.6419], ["O", 0.4127, 0.4625, 0.8188], ["O", 0.817, 0.7882, 0.7547], ["O", 0.1056, 0.3315, 0.8477], ["Zn", 0.6871, 0.8331, 0.7806], ["O", 0.502, 0.6208, 0.7373], ["Zn", 0.7905, 0.2885, 0.6666], ["O", 0.9719, 0.6057, 0.7467], ["Zn", 0.1869, 0.9631, 0.7882], ["Ti", 0.8261, 0.8361, 0.6664], ["O", 0.3871, 0.8243, 0.9047], ["Ti", 0.0094, 0.8452, 0.8999], ["O", 0.756, 0.6427, 0.809], ["Zn", 0.514, 0.4434, 0.7374], ["O", 0.3064, 0.6447, 0.6421], ["O", 0.2434, 0.8728, 0.861], ["O", 0.3294, 0.2711, 0.7432], ["Ti", 0.3206, 0.3175, 0.6704], ["O", 0.9794, 0.99, 0.6426], ["Ti", 0.7342, 0.3063, 0.78], ["O", 0.6784, 0.6668, 0.6891], ["O", 0.83, 0.1435, 0.9625], ["O", 0.3327, 0.6685, 0.9631], ["Ti", 0.3269, 0.0575, 0.8789], ["O", 0.6024, 0.3194, 0.8058], ["O", 0.6762, 0.8327, 0.9638], ["Ti", 0.2206, 0.6941, 0.8835], ["Ti", 0.5315, 0.5351, 0.8878], ["Ti", 0.8569, 0.0311, 0.9342], ["O", 0.9138, 0.4227, 0.7963], ["Ti", 0.0067, 0.6843, 0.6699], ["O", 0.5859, 0.9638, 0.8549], ["Zn", 0.6559, 0.2841, 0.8705], ["O", 0.4916, 0.9973, 0.6437], ["O", 0.3381, 0.1666, 0.9621], ["O", 0.4978, 0.3743, 0.6932], ["O", 0.6848, 0.8298, 0.6418], ["O", 0.1605, 0.1925, 0.6912], ["Ti", 0.4963, 0.9849, 0.6839], ["Ti", 0.3188, 0.091, 0.7372], ["Ti", 0.6565, 0.4954, 0.6712], ["O", 0.0638, 0.7479, 0.7944], ["O", 0.6788, 0.1223, 0.788], ["Zn", 0.0637, 0.7576, 0.8375], ["O", 0.0502, 0.5762, 0.8539], ["Zn", 0.1721, 0.1543, 0.9404], ["O", 0.5037, 0.4881, 0.6431], ["O", 0.6701, 0.3294, 0.9629], ["O", 0.1124, 0.4666, 0.7426], ["Zn", 0.1356, 0.3451, 0.8923], ["O", 0.2923, 0.7453, 0.7561], ["O", 0.814, 0.9411, 0.698], ["O", 0.1391, 0.8074, 0.6424], ["O", 0.6086, 0.7052, 0.8604], ["O", 0.5158, 0.5293, 0.9639], ["O", 0.1942, 0.5552, 0.805], ["Zn", 0.9933, 0.1669, 0.6666], ["O", 0.171, 0.3439, 0.6425], ["Zn", 0.9757, 0.0758, 0.7851], ["O", 0.674, 0.1171, 0.6941], ["Zn", 0.4817, 0.9241, 0.7718], ["O", 0.1406, 0.0995, 0.8038], ["Ti", 0.615, 0.7811, 0.7154], ["O", 0.8104, 0.2787, 0.8491], ["O", 0.4974, 0.7707, 0.7986], ["Zn", 0.5144, 0.8521, 0.9419], ["Zn", 0.5152, 0.1762, 0.9416], ["O", 0.6883, 0.9627, 0.9107], ["O", 0.3458, 0.4026, 0.8981], ["O", 0.6688, 0.3482, 0.6432], ["O", 0.6406, 0.9181, 0.7457], ["Ti", 0.1699, 0.5124, 0.6672], ["Ti", 0.9946, 0.4114, 0.8348], ["O", 0.6898, 0.4794, 0.7588], ["Zn", 0.3168, 0.6228, 0.7253], ["O", 0.8202, 0.6603, 0.9655], ["Ti", 0.1259, 0.6194, 0.7726], ["O", 0.0704, 0.7164, 0.9064], ["O", 0.1206, 0.6261, 0.6925], ["O", 0.801, 0.3058, 0.7399], ["O", 0.1914, 0.3379, 0.9619], ["O", 0.8305, 0.6644, 0.6426], ["O", 0.3827, 0.0366, 0.7041], ["O", 0.3333, 0.1767, 0.8526], ["O", 0.5084, 0.1618, 0.8978], ["O", 0.3506, 0.6701, 0.858], ["Ti", 0.9532, 0.4534, 0.7194], ["O", 0.1332, 0.9665, 0.744], ["Zn", 0.155, 0.2869, 0.7309], ["Zn", 0.2291, 0.253, 0.832], ["Zn", 0.7282, 0.0823, 0.8278], ["O", 0.3874, 0.0419, 0.7697], ["O", 0.5305, 0.674, 0.915]]}, "definitions": "The barrier for holes is the channel's valence edge less the insulator's, and that for electrons is the insulator's conduction edge less the channel's. By our own rule, the glass's valence edge passes over one filled level for every 20 anions, which in oxides usually puts it 0.2 to 0.7 eV under the highest, and with nitrogen can put it further. Its conduction edge passes over up to as many empty levels that are spread over fewer than ten atoms.", "run_times": ["r²SCAN and HSE06 on the channel's crystal (8 atoms): 8 s on 16 vCPUs (Intel Xeon).", "melt, quench and vibrations of the glass with PET-MAD, 6 runs (115 atoms): 2,276 to 3,147 s each on 4 vCPUs (AMD EPYC).", "r²SCAN relaxation of the glass in the DFT code, 6 runs (115 atoms): 285 to 706 s each on 16 vCPUs (AMD EPYC, Intel Xeon).", "levels of the glass in the DFT code, once with HSE06 and twice with dielectric-dependent PBE0, 6 runs (115 atoms): 351 to 687 s each on 16 vCPUs (AMD EPYC, Intel Xeon).", "melt and quench of the insulator on the channel with PET-MAD, 10 runs (290 atoms): 1,409 to 2,387 s each on 16 vCPUs (AMD EPYC).", "r²SCAN relaxation of the stack in the DFT code, 10 runs (386 atoms): 300 to 532 s each on 16 vCPUs (AMD EPYC, Intel Xeon)."]}